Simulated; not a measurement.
{"formula": "BeTe", "space_group": "F-43m", "property": "the gap in a hybrid whose exact exchange follows the crystal's screening at every distance", "method": {"name": "a range-separated dielectric-dependent hybrid, starting from the crystal as relaxed in r²SCAN", "program": "dft", "run_in": "DD-RSH-CAM with spin–orbit coupling", "in_general": "DD-RSH-CAM (Chen et al., 2018, Phys. Rev. Materials 2, 073803) has full exact exchange at short range, and at long range a share 1/ε∞, by r²SCAN. Elements beyond Ni bring spin–orbit coupling, except beside some lanthanides. Zero-point motion is omitted. On 37 semiconductors without O or Cu, at measured cells, its mean error was 0.16 eV, and plain HSE06's 0.22. Many oxides' gaps are 0.5 to 1 eV too wide. The DFT code gives the permittivity, the screening and the levels. Our own scripts fit the range, and find the band edges, taking levels between the k-mesh's points from a like hybrid of shorter range."}, "notes": ["The DFT code calculated the crystal as relaxed in r²SCAN, with no atom moved, and made its orbitals self-consistent in the dielectric-dependent hybrid DD-RSH-CAM. Here its share of exact exchange falls from 100% at short range to 14.5% at long range, and the rest is PBE's. The share is half way down when two electrons are 0.39 Å apart.", "The share at long range is the inverse of the electronic permittivity, which by perturbation theory in r²SCAN is 6.88."], "structure": {"cell": {"a": 5.658}, "sites": [["Be", "4a", 0, 0, 0], ["Te", "4c", 0.25, 0.25, 0.25]], "relaxed_in": "r²SCAN", "starting_structure": "a calculated one from the Materials Project"}, "values": {"band_gap_by_DD-RSH-CAM_in_eV": 2.64, "excess_of_the_least_direct_gap_over_the_band_gap_by_DD-RSH-CAM_in_eV": 1.76, "electronic_permittivity_by_r²SCAN": 6.88, "inverse_range_of_the_screening_in_Å⁻¹": 1.21}, "notes_on_the_results": {"notes": ["The inverse range, μ = 1.21 Å⁻¹, is fitted to the screening, as calculated at 168 wavevectors in the random-phase approximation on r²SCAN's bands.", "Band gap in DD-RSH-CAM, with spin–orbit coupling: 2.64 eV, indirect, from Γ to X. The least direct gap is 4.40 eV, at Γ. Without the coupling the band gap is 2.94 eV."]}, "run_times": {"this_calculation": ["r²SCAN DFPT permittivity and Born charges with their ground state (2 atoms, 6×6×6 k-mesh, 6×6×6 k-mesh for the field's response in a reduced basis): 14 s on 4 vCPUs (Intel Xeon 6975P-C).", "RPA@r²SCAN dielectric matrix at one q-point with its ground state (2 atoms, 2×2×2 k-mesh, 406 empty bands, 150 eV screening cutoff): 3 s on 4 vCPUs (Intel Xeon).", "DD-RSH-CAM single point (2 atoms, 6×6×6 k-mesh): 5 s on 16 vCPUs (Intel Xeon).", "DD-RSH-CAM+SOC single point (2 atoms, 6×6×6 k-mesh): 15 s on 16 vCPUs (Intel Xeon).", "Together these used 6.5 vCPU-minutes."]}}